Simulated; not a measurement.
{"formula": "Sc8Hf", "space_group": "I4/mmm", "property": "altermagnetism and spin splitting", "method": {"name": "r²SCAN", "program": "dft", "known_error": "Its classing of a given order agreed with a second analysis for all 137 antiferromagnets in our tests, so it is as sure as the calculated order and structure."}, "notes": ["The values leave out spin–orbit coupling."], "caution": "The crystal's structure or ground state is in some doubt; see the notes after the results.", "values": {"is_altermagnet": false, "largest_spin_moment_within_a_sphere_μB": 0.43}, "structure": {"cell": {"a": 9.816, "c": 4.621}, "sites": [["Sc", "8h", 0.3391, 0.3391, 0], ["Sc", "8i", 0.3288, 0, 0], ["Hf", "2a", 0, 0, 0]], "relaxed_in": "r²SCAN", "starting_structure": "a calculated one from the Alexandria database"}, "ground_state": {"method": "r²SCAN", "program": "dft", "energy_above_hull_meV_per_atom": 87, "magnetic_order": "antiferromagnetic"}, "notes_on_the_results": {"notes": ["In the calculated order, spins are parallel out to 3.36 Å, and opposed in all of the Sc2–Sc2 pairs at 4.56 Å and in none at 4.62 Å. An element's sites are numbered as they come in the structure. The real crystal's pattern can be another.", "It isn't an altermagnet, since a translation takes one spin's atoms to the other's, which makes the two spins' bands the same at every k-point. None of the orders that were searched is one.", "The remaining notes are on the crystal's structure and ground state.", "DFT often gives a metal weak moments that the real one lacks, so this one's may not be real."]}}